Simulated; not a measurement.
{"formula": "In8As", "space_group": "I4/mmm", "property": "orbital make-up of the electronic states", "method": {"name": "r²SCAN, with Löwdin's projections of the states", "program": "our DFT code", "known_error": "In our tests on 61 crystals, our DFT code and VASP agreed within 0.05 eV on a centre and 1 point on a share nine times in ten, but another choice of orbitals often changes a share by 10 to 60% of itself, and typically moves a centre by 0.1 eV, or by 0.3 for an early metal's d and 0.7 for a metal's p."}, "notes": ["Our DFT code projects the states on free atoms' orbitals, made orthogonal by Löwdin's method, and our own script averages over energy, so counts and shares are approximate.", "A shell's centre is the mean energy of the middle 80% of its filled states, over all its element's atoms, and its marks are the means around their 10% and 90% points. Its count includes its share of the bonds, so a formally empty shell has one too.", "Energies are from the Fermi level, and states are counted down to −17 eV. A shell may have gaps between its marks, so its centre is a mean and needn't be a level. Weight in a distant band can pull a mark far out, and the centre too.", "Densities of states are of both spins, and are converged to about 5%, except beside narrow peaks and in dips. Those at the Fermi level are averaged over about 0.1 eV, so beside a steep edge they take in its tail.", "The rest of the states lies in shells that aren't named, such as most elements' outer s, or in no orbital, as between the atoms.", "These states are calculated without spin–orbit coupling, which would split In 5p."], "structure": {"cell": {"a": 9.321, "c": 5.357}, "sites": [["In", "8h", 0.3363, 0.3363, 0], ["In", "8i", 0.3208, 0, 0], ["As", "2a", 0, 0, 0]], "relaxed_in": "r²SCAN", "starting_structure": "a calculated one from the Alexandria database"}, "values": {"filled_shells": {"In 5s": {"electrons_per_atom": 1.3, "centre_eV": -4.56, "lower_mark_eV": -8.1, "upper_mark_eV": -1.1}, "In 5p": {"electrons_per_atom": 1.7, "centre_eV": -3.69, "lower_mark_eV": null, "upper_mark_eV": -0.6}, "As 4s": {"electrons_per_atom": 1.8, "centre_eV": -10.28, "lower_mark_eV": -11.5, "upper_mark_eV": -4.2}, "As 4p": {"electrons_per_atom": 3.4, "centre_eV": -2.76, "lower_mark_eV": -6.4, "upper_mark_eV": -0.6}}, "states_at_the_fermi_level_per_eV_per_atom": 0.45, "mean_states_per_eV_per_atom_in_ranges_from_the_fermi_level": {"−1.5 to 0 eV": 0.44, "−0.3 to 0 eV": 0.44, "0 to 0.3 eV": 0.46, "0 to 1.5 eV": 0.46}, "shares_at_the_fermi_level_percent": {"In 5p": 61, "In 5s": 21, "As 4p": 14, "As 4s": 2, "the rest": 3}, "states_at_the_fermi_level_per_eV_per_atom_of_its_element": {"In 5s": 0.11, "In 5p": 0.31, "As 4s": 0.066, "As 4p": 0.55}}, "ground_state": {"method": "r²SCAN", "program": "our DFT code", "energy_above_hull_meV_per_atom": 143, "magnetic_order": "none"}, "notes_on_the_results": {"notes": ["Part of In 5p lies far down, among the s bands, which pull its lower mark down to −8.6 eV, so that isn't given as a value.", "Within 1.5 eV of the Fermi level the density of states, per eV and atom and averaged over about 0.1 eV, is highest (0.52) at +0.75 eV. Within 1.5 eV of the Fermi level it is lowest (0.39) at −0.35 eV."]}, "run_times": {"this_property": ["Our DFT code, r²SCAN single point with density of states (9 atoms, 8×8×8 k-mesh, 14×14×14 k-mesh for the density of states): 20 s on 16 vCPUs (AMD EPYC)."]}}